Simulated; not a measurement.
{"formula": "HfNb3", "space_group": "Cmcm", "property": "relaxed structure and formation energy", "method": {"name": "r²SCAN", "program": "dft", "known_error": "On alloys and other crystals with few anions or none in our tests, it missed measured formation enthalpies by 0.05 eV per atom and volumes by 1.5% on average. Its competing phases and elements may have used any of our builds. Put on one zero, their energies agreed within 0.13 meV per atom in nine of ten, but about one magnetic run in fifty ended in another state."}, "notes": ["A learned potential took the relaxation's first steps, and DFT finished it. No distortion of lower symmetry was looked for, except any that an order of spins or orbitals brings, so the crystal may be unstable against one.", "The values with spin–orbit coupling rest on a further run, with no atom moved. All the others leave it out.", "The hull is built from a list of measured and predicted phases of these elements, in the same method. Most of those were relaxed by a learned potential and then loosely by DFT, which in a few left the potential's cell as it was.", "In our tests the cohesive energies of 22 transition metals missed by 0.4 eV per atom on average, and a compound carries its elements' errors in proportion.", "The states at the Fermi level are averaged over about 0.1 eV.", "A label such as Nb1 counts that element's sites, in the structure's order.", "The formation energy is relative to hcp Hf and bcc Nb.", "Our list of phases has no other structure of this formula, so none was compared."], "structure": {"cell": {"a": 6.805, "b": 9.607, "c": 4.655}, "sites": [["Hf", "4c", 0, 0.1143, 0.25], ["Nb", "4c", 0, 0.6308, 0.25], ["Nb", "8g", 0.2281, 0.3762, 0.25]], "relaxed_in": "r²SCAN", "before_relaxation": {"source": "a calculated one from the Alexandria database", "space_group": "Cmcm", "cell": {"a": 6.842, "b": 9.541, "c": 4.7}, "sites": [["Hf", "4c", 0, 0.1152, 0.25], ["Nb", "4c", 0, 0.6315, 0.25], ["Nb", "8g", 0.2288, 0.376, 0.25]]}}, "values": {"formation_energy_eV_per_atom": 0.057, "energy_above_hull_meV_per_atom": 57, "cohesive_energy_eV_per_atom": 6.36, "band_gap_eV": 0.0, "states_at_fermi_level_per_eV_per_atom": 1.2, "unenhanced_sommerfeld_coefficient_mJ_per_K2_per_mol_of_atoms": 2.84, "density_g_per_cm3": 9.98, "volume_Å3_per_atom": 19.02, "magnetic_order": "none", "formation_energy_with_spin_orbit_eV_per_atom": 0.054, "band_gap_with_spin_orbit_eV": 0.0, "states_at_fermi_level_with_spin_orbit_per_eV_per_atom": 1.21, "dimensions_of_bonding": 3, "is_polar": false, "nearest_neighbours_Å": {"Nb–Nb": 2.8, "Hf–Nb": 2.94}, "neighbours": {"Hf": "12 Nb (8 at 2.94 to 2.97 and 4 at 3.38 to 3.41 Å) and 2 Hf at 3.20 Å", "Nb1": "10 Nb (8 at 2.80 to 3.00 and 2 at 3.43 Å) and 4 Hf (2 at 3.38 and 2 at 3.41 Å)", "Nb2": "9 Nb at 2.80 to 3.37 Å and 4 Hf (1 at 2.94, 1 at 2.96 and 2 at 2.97 Å)"}, "lowest_mixture_of_other_formulas": [{"formula": "Nb", "share_of_atoms": 0.75}, {"formula": "Hf", "share_of_atoms": 0.25}], "energy_above_that_mixture_meV_per_atom": 57}, "notes_on_the_results": {"notes": ["The relaxed crystal is itself among the listed phases, one from Alexandria.", "No lower state came from starting with parallel or opposed spins."]}, "run_times": {"relaxation_and_ground_state": ["The learned potential PET-MAD, first guess at the structure, which DFT may not use (8 atoms): 9 s on 4 vCPUs (AMD EPYC).", "r²SCAN single point, 15 runs (8 atoms): from 8 s (75 k-points, spin-polarised) to 24 s (216 k-points, spin-polarised, light settings) on 4 vCPUs (AMD EPYC), summing to 3.9 min.", "r²SCAN single point, 2 runs (16 atoms, 108 k-points, spin-polarised, light settings): 10 to 16 s each on 16 vCPUs (AMD EPYC).", "r²SCAN relaxation, 2 runs (8 atoms): 9 s (240 k-points, 7 steps) and 12 s (648 k-points, 6 steps) on 16 vCPUs (AMD EPYC).", "r²SCAN single point with band energies (8 atoms, 288 k-points, bands at 250 k-points): 9 s on 16 vCPUs (AMD EPYC).", "r²SCAN single point with density of states (8 atoms, 175 k-points, 1,400-point k-mesh for the density of states): 9 s on 16 vCPUs (AMD EPYC).", "r²SCAN+SOC single point with density of states (8 atoms, 175 k-points, 1,400-point k-mesh for the density of states): 26 s on 16 vCPUs (AMD EPYC).", "Together these used 40 vCPU-minutes."]}}